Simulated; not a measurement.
{"formula": "Te2O3F3", "space_group": "R-3", "property": "Bader charges", "method": {"name": "r²SCAN+rVV10, with Bader's analysis of the density", "program": "our DFT code", "known_error": "In our tests on over 100 crystals, our DFT code's and VASP's mean charges of an element differed by 0.01 e in the median, and by about 0.3 e at most, in perchlorates, where our DFT code's match a calculation with all the electrons."}, "notes": ["Sites are numbered by element in the order of the structure's list, and are given only where an element's atoms differ by 0.05 e or more.", "A Bader charge is not an oxidation state: in a salt it's usually smaller, and in an alloy it also counts how the atoms share the space.", "Our own script averages the atoms' charges, and gives any maximum of the density on a bond between two like atoms of a non-metal or metalloid to those atoms.", "The values leave out spin–orbit coupling.", "The remaining notes are on the crystal's structure and ground state.", "The gap in r²SCAN+rVV10 is typically 20 to 30% too narrow, by our tests."], "caution": "The crystal's structure or ground state is in some doubt; see the notes after the results.", "values": {"mean_charges_e": {"Te": 2.84, "O": -1.18, "F": -0.71}, "charges_of_unlike_sites_e": {"Te1": 3.65, "Te2": 2.57}, "mean_basin_volumes_Å3": {"Te": 15.0, "O": 15.1, "F": 14.4}}, "structure": {"cell": {"a": 10.44, "c": 15.174}, "sites": [["Te", "6c", 0, 0, 0.1663], ["Te", "18f", 0.0379, 0.5019, 0.2455], ["O", "18f", 0.0347, 0.1698, 0.1], ["O", "18f", 0.0535, 0.2554, 0.4633], ["F", "18f", 0.0192, 0.1474, 0.7564], ["F", "18f", 0.0455, 0.3233, 0.9339]], "relaxed_in": "r²SCAN+rVV10", "starting_structure": "a calculated one from the Alexandria database"}, "ground_state": {"method": "r²SCAN+rVV10", "program": "our DFT code", "energy_above_hull_meV_per_atom": 75, "magnetic_order": "none"}, "notes_on_the_results": {"notes": ["The remaining notes are on the crystal's structure and ground state.", "The crystal's relaxation moved far from the starting structure."]}, "run_times": {"this_property": ["Our DFT code, r²SCAN+rVV10 single point with Bader charges (32 atoms, 100 k-points): 21 s on 16 vCPUs (AMD EPYC)."]}}